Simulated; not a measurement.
{"formula": "Zr3Co2In3", "space_group": "P-62m", "property": "magnetic ground state among collinear orders", "method": {"name": "r²SCAN", "program": "dft", "known_error": "On metals of V to Ni other than oxides and halides in our tests, it told rightly whether a magnet has a net moment or is an antiferromagnet in 82 of 96, made strong magnets' net moments 14% too large on average, and gave moments to 13 of 22 that have no magnetic order. Its competing phases and elements may have used any of our builds. Put on one zero, their energies agreed within 0.13 meV per atom in nine of ten, but about one magnetic run in fifty ended in another state."}, "notes": ["The moments are spins alone, and a site's is that within a sphere whose radius is about 0.4 of its atom's shortest bond.", "Plain r²SCAN's moments in the antiferromagnetic metals that we tested were about right where the measured ones are large, but 1 to 2 μB too high where those are about 2 μB or less. Plain r²SCAN also gives moments, small or large, to many metals that have no magnetic order."], "caution": "Some of these results are doubtful; see the notes after them.", "structure": {"cell": {"a": 7.319, "c": 3.289}, "sites": [["Zr", "3f", 0.4239, 0, 0], ["Co", "2d", "1/3", "2/3", 0.5], ["In", "3g", 0.7654, 0, 0.5]], "relaxed_in": "r²SCAN", "starting_structure": "a calculated one from the Alexandria database"}, "values": {"magnetic_order": "antiferromagnetic", "kind_of_order_is_decided_in_this_method": true, "net_moment_μB_per_formula_unit": 0.0, "site_moments_μB": {"Co": [1.32, -1.32]}, "list_of_orders": [{"order": "the ground state's order (spins opposed in none of the Co–Co pairs at 3.30 Å and all at 4.21 Å)", "energy_meV_per_magnetic_atom": -94}, {"order": "spins opposed in none of the Co–Co pairs at 3.30 Å and 2/3 at 4.21 Å", "energy_meV_per_magnetic_atom": -60}, {"order": "spins opposed in none of the Co–Co pairs at 3.30 Å and 1/3 at 4.21 Å (1.0 μB on Co)", "energy_meV_per_magnetic_atom": -27}, {"order": "spins opposed in half of the Co–Co pairs at 3.30 Å and all at 4.21 Å", "energy_meV_per_magnetic_atom": -10.9}, {"order": "parallel spins (0.8 μB on Co)", "energy_meV_per_magnetic_atom": 0}, {"order": "spins opposed in all of the Co–Co pairs at 3.30 Å and 1/3 at 4.21 Å (1.0 μB on Co)", "energy_meV_per_magnetic_atom": 36}]}, "ground_state": {"method": "r²SCAN", "program": "dft", "energy_above_hull_meV_per_atom": 0}, "notes_on_the_results": {"notes": ["By their coarse meshes of k-points, the list's energies can be several meV off.", "Spins are parallel out to 3.29 Å, and opposed in all of the Co–Co pairs at 4.23 Å and in all at 5.35 Å. The spins form alternating (100) layers, 2.1 to 4.2 Å apart.", "This is the lowest state found from 12 collinear starts. The list's distances and energies, per Co, are from rougher runs with fewer k-points, on the structure relaxed from parallel spins. With the two compared states relaxed and with the full k-points, this state lies 96 meV per Co below parallel spins. The list leaves out further states, from +35 up."]}}